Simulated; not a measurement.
{"material": "amorphous SiO₂/largely crystalline HfO₂ with an oxide layer of 50% Mg and 50% Y", "family": "dipole layers between amorphous silica and largely crystalline hafnia", "design": {"dopant": "Mg", "codopant": "Y", "share": 50}, "added_cations_1e14_per_cm2": {"Mg": 3.63, "Y": 3.63}, "method": "Learned potentials made this structure. NEP89 quenched the two films, and PET-MAD relaxed them, and then, with every mass set to 25 u, melted the middle of the stack at 5000 K, held it at 3200 K for 4.5 ps, cooled it to 1400 K in 9 ps and then to 100 K, and relaxed it. r²SCAN at 500 eV (PAW, Γ point, dipole correction) then relaxed it for up to 12 steps, towards 0.12 eV/Å. Atoms tagged 0 stayed where the potentials put them, and those tagged 2 moved as one body. The undoped stacks' and crystalline oxides' values were calculated beforehand in the DFT code, with the same PAW files. A threshold shift is the vacuum step of a blank, which is the same stack with a layer of HfO₂, less this stack's.", "check_against_measurements": "This method missed its check: for six elements, differences between mean shifts were 0.32 V off, where 0.25 was allowed and predicting no change gives 0.44. That supports a large change's direction, and not its size. The other quantities are unchecked. Measured with Y alone, in other stacks: −0.14 V for 0.1 nm of its oxide, and −0.22 V for 0.7 nm (Zheng et al., IEEE Transactions on Electron Devices, 2022).", "limits": "There is no silicon channel, gate metal or fixed charge, and the layer was put at the interface by hand. The potentials have no explicit long-range electrostatics. PET-MAD's energies favour large dipoles more than r²SCAN's do, so it probably exaggerates differences between layers. The slab's free faces can set its gap. The melt's height is fixed by an assumed volume for each oxide, which the added thickness mostly repeats.", "note": "This is one small glass. Its step scatters from glass to glass by 0.6 to 1.2 V, depending on the layer, so only the mean of many is a prediction. A state's shares are as the DFT code divides it among the atoms, and another division would give other shares.", "zero_of_the_shifts": "The blank only adds HfO₂ to HfO₂, which should shift nothing, yet its vacuum step lies 0.26 ± 0.05 V from that of the stack with no layer, for an unknown cause. So the zero of these shifts is unsure by about that much, and those from the blank were mostly more negative than the measured ones.", "threshold_shift_of_all_cells_V": {"mean": -0.422, "standard_error": 0.072, "cells": 128, "mean_from_the_stack_with_no_layer": -0.158}, "r2SCAN": {"vacuum_step_hafnia_less_silica_eV": -0.721, "slab_gap_eV": 3.949, "highest_filled_state_shares": {"O": 0.95, "Si": 0.0, "Hf": 0.05, "Mg": 0.0, "Y": 0.0}, "lowest_empty_state_shares": {"O": 0.47, "Si": 0.04, "Hf": 0.42, "Mg": 0.03, "Y": 0.04}, "threshold_shift_V": -0.906, "largest_force_left_eV_per_angstrom": 0.072, "dopants": {"Mg": {"effective_coordination_number": 4.2, "oxygen_bond_angstrom": 2.017, "share_of_its_oxygens_on_Si": 0.44, "share_of_its_oxygens_on_Hf": 0.69}, "Y": {"effective_coordination_number": 4.87, "oxygen_bond_angstrom": 2.235, "share_of_its_oxygens_on_Si": 0.53, "share_of_its_oxygens_on_Hf": 0.63}}, "Si_O_Si_bridges": 39, "oxygens_on_one_Si": 18, "O_O_bonds": 0}, "structure_from_the_learned_potentials": {"cell_angstrom": [10.5, 10.5, 29.0], "elements": "O O O Si O Si Si Si O O O O O O Si O Si Si O O O O O O Si O Si O O Si Si Si O Si O O O Si Si O O O O O O O O Si O O O Si O Si O O O O O O Si O Si O Si O Si O Si O Si O O O O O O O Hf O O O O O O Hf Hf Hf O Hf O Hf O O Hf O O O O O O O O O O Hf O O Hf O O O O Hf O Hf Hf O O O O Hf O Hf O O Hf O O O Hf Hf O O Hf Hf Hf Hf O Hf Hf O O Hf O Mg Mg Y O O Y Mg Y O O Y Mg O O O O O", "tags": "101000111111111001111000110001010101111100111011101011100000001001110000112112112122122211111222121211211222112211112222212112211111212222212221111111111111111111", "positions_angstrom": [[4.338, 8.262, 11.171], [4.009, 0.845, 5.943], [3.9, 1.722, 13.876], [4.506, 9.771, 6.058], [3.148, 3.468, 6.41], [2.521, 4.906, 7.007], [3.012, 5.088, 9.968], [9.21, 2.978, 9.467], [1.558, 0.585, 14.735], [1.053, 4.377, 15.22], [8.3, 8.136, 12.818], [9.589, 6.441, 11.336], [2.684, 3.602, 10.63], [5.483, 10.105, 12.542], [4.332, 9.128, 16.996], [4.399, 2.02, 8.303], [7.486, 9.611, 6.249], [4.885, 1.141, 9.633], [4.488, 7.491, 17.04], [3.684, 0.443, 10.517], [6.837, 6.845, 11.217], [7.993, 0.663, 6.108], [10.472, 0.589, 6.492], [8.596, 8.468, 5.835], [4.218, 9.865, 11.647], [6.31, 3.81, 12.484], [9.773, 7.464, 6.391], [3.448, 8.718, 5.347], [9.188, 4.302, 8.52], [2.503, 0.97, 13.478], [3.411, 1.947, 7.005], [7.376, 3.278, 16.082], [0.634, 7.739, 5.501], [1.317, 3.164, 11.432], [2.069, 1.305, 7.664], [2.903, 9.996, 12.731], [9.33, 3.623, 13.647], [8.368, 7.578, 11.314], [0.126, 4.595, 13.908], [8.037, 3.228, 10.527], [2.666, 6.396, 6.299], [0.243, 10.16, 8.888], [8.714, 8.595, 10.09], [4.361, 5.731, 10.659], [0.969, 4.352, 12.502], [9.349, 5.873, 6.318], [5.844, 10.271, 9.625], [0.766, 6.825, 11.254], [0.736, 8.204, 10.393], [8.902, 1.745, 8.386], [5.676, 2.19, 10.542], [9.834, 4.478, 7.032], [1.605, 5.845, 10.242], [6.887, 2.627, 11.524], [0.102, 2.83, 10.37], [1.863, 9.152, 7.187], [10.144, 7.732, 7.968], [6.03, 9.548, 5.476], [9.42, 3.087, 6.226], [0.948, 4.583, 7.18], [9.185, 1.55, 6.786], [3.348, 5.159, 8.364], [5.299, 7.052, 10.57], [7.209, 9.273, 7.812], [2.166, 7.961, 6.072], [7.6, 1.482, 12.401], [10.178, 8.691, 9.292], [6.547, 4.176, 15.004], [1.078, 0.036, 7.548], [4.611, 9.432, 7.655], [5.838, 8.989, 8.61], [5.655, 7.423, 8.998], [0.352, 4.176, 19.997], [5.736, 9.811, 17.611], [1.576, 4.316, 23.601], [0.882, 3.015, 17.774], [4.087, 4.346, 15.529], [4.015, 0.807, 23.651], [7.372, 0.634, 16.984], [8.147, 4.354, 19.612], [1.611, 2.569, 21.644], [10.352, 5.841, 17.947], [1.575, 0.816, 23.597], [6.828, 7.81, 23.602], [9.634, 10.013, 14.593], [5.453, 4.31, 22.128], [0.205, 4.312, 22.126], [8.121, 6.059, 23.226], [8.42, 2.074, 18.267], [9.555, 3.782, 18.278], [4.097, 9.512, 15.434], [2.528, 3.878, 16.658], [5.948, 5.648, 17.873], [4.018, 4.309, 23.652], [5.452, 0.808, 22.129], [9.266, 0.812, 23.653], [3.402, 2.762, 18.095], [1.613, 9.56, 21.643], [6.262, 2.427, 17.001], [9.269, 4.311, 23.651], [1.535, 1.836, 12.409], [8.006, 7.715, 19.394], [9.584, 2.564, 21.836], [0.512, 9.575, 17.841], [7.11, 6.805, 15.075], [8.119, 9.558, 23.227], [9.589, 9.564, 21.838], [4.336, 2.558, 21.838], [6.638, 9.346, 19.484], [0.338, 7.89, 19.934], [6.863, 6.061, 21.642], [9.587, 6.061, 21.832], [9.464, 8.113, 16.293], [1.793, 9.415, 19.389], [5.5, 7.608, 19.929], [1.253, 6.032, 19.421], [8.118, 2.561, 23.228], [4.338, 9.558, 21.835], [6.864, 9.555, 21.645], [6.828, 4.313, 23.598], [1.577, 7.809, 23.595], [5.358, 6.018, 15.825], [1.614, 6.057, 21.639], [8.184, 8.515, 14.789], [1.321, 0.842, 19.86], [4.338, 6.058, 21.835], [0.202, 0.814, 22.128], [5.868, 0.698, 19.98], [2.85, 4.696, 19.859], [2.788, 7.454, 19.486], [1.982, 2.754, 19.497], [4.15, 6.042, 19.023], [9.269, 7.809, 23.648], [8.154, 1.941, 15.486], [0.205, 7.81, 22.123], [5.456, 7.808, 22.128], [2.869, 6.058, 23.224], [2.868, 2.56, 23.227], [4.018, 7.808, 23.652], [7.096, 5.994, 19.554], [2.869, 9.557, 23.226], [6.861, 2.559, 21.645], [6.825, 0.809, 23.598], [0.642, 9.556, 15.868], [6.981, 10.035, 15.269], [0.131, 6.428, 16.036], [5.275, 0.109, 14.335], [7.761, 5.336, 13.472], [8.437, 4.315, 16.684], [1.519, 7.069, 12.615], [6.505, 2.719, 19.354], [4.904, 3.487, 13.936], [3.006, 7.912, 13.893], [4.58, 6.567, 14.121], [1.507, 7.883, 15.463], [9.253, 1.443, 13.643], [9.496, 8.364, 18.353], [5.483, 4.591, 20.05], [9.83, 5.982, 14.224], [3.19, 9.677, 17.99], [2.587, 5.596, 17.592], [8.181, 9.961, 18.335]]}, "structure_after_r2SCAN": {"cell_angstrom": [10.5, 10.5, 29.0], "elements": "O O O Si O Si Si Si O O O O O O Si O Si Si O O O O O O Si O Si O O Si Si Si O Si O O O Si Si O O O O O O O O Si O O O Si O Si O O O O O O Si O Si O Si O Si O Si O Si O O O O O O O Hf O O O O O O Hf Hf Hf O Hf O Hf O O Hf O O O O O O O O O O Hf O O Hf O O O O Hf O Hf Hf O O O O Hf O Hf O O Hf O O O Hf Hf O O Hf Hf Hf Hf O Hf Hf O O Hf O Mg Mg Y O O Y Mg Y O O Y Mg O O O O O", "tags": "101000111111111001111000110001010101111100111011101011100000001001110000112112112122122211111222121211211222112211112222212112211111212222212221111111111111111111", "positions_angstrom": [[4.271, 8.204, 11.116], [4.009, 0.845, 5.943], [3.838, 1.668, 13.754], [4.506, 9.771, 6.058], [3.148, 3.468, 6.41], [2.521, 4.906, 7.007], [2.994, 5.061, 9.956], [9.186, 2.974, 9.452], [1.496, 0.526, 14.648], [0.969, 4.26, 15.086], [8.313, 8.079, 12.732], [9.56, 6.385, 11.206], [2.66, 3.566, 10.579], [5.421, 10.059, 12.432], [4.175, 9.053, 16.791], [4.399, 2.02, 8.303], [7.486, 9.611, 6.249], [4.855, 1.108, 9.611], [4.338, 7.42, 16.808], [3.629, 0.376, 10.419], [6.811, 6.798, 11.181], [7.993, 0.663, 6.108], [10.472, 0.589, 6.492], [8.596, 8.468, 5.835], [4.141, 9.809, 11.57], [6.262, 3.774, 12.397], [9.773, 7.464, 6.391], [3.448, 8.718, 5.347], [9.188, 4.302, 8.52], [2.445, 0.9, 13.394], [3.411, 1.947, 7.005], [7.253, 3.178, 15.914], [0.634, 7.739, 5.501], [1.29, 3.104, 11.364], [2.069, 1.305, 7.664], [2.826, 9.935, 12.634], [9.262, 3.537, 13.506], [8.35, 7.524, 11.237], [0.046, 4.51, 13.788], [7.997, 3.215, 10.486], [2.666, 6.396, 6.299], [0.243, 10.16, 8.888], [8.694, 8.592, 10.056], [4.349, 5.682, 10.646], [0.922, 4.3, 12.404], [9.349, 5.873, 6.318], [5.85, 10.27, 9.612], [0.724, 6.783, 11.187], [0.723, 8.194, 10.376], [8.902, 1.745, 8.386], [5.607, 2.165, 10.53], [9.834, 4.478, 7.032], [1.587, 5.826, 10.176], [6.85, 2.585, 11.466], [0.081, 2.775, 10.309], [1.863, 9.152, 7.187], [10.144, 7.732, 7.968], [6.03, 9.548, 5.476], [9.42, 3.087, 6.226], [0.948, 4.583, 7.18], [9.185, 1.55, 6.786], [3.348, 5.159, 8.364], [5.27, 7.012, 10.55], [7.209, 9.273, 7.812], [2.166, 7.961, 6.072], [7.552, 1.413, 12.307], [10.165, 8.694, 9.286], [6.429, 4.108, 14.867], [1.078, 0.036, 7.548], [4.611, 9.432, 7.655], [5.838, 8.989, 8.61], [5.655, 7.423, 8.998], [0.164, 4.087, 19.82], [5.552, 9.744, 17.445], [1.336, 4.235, 23.414], [0.761, 2.925, 17.612], [3.979, 4.282, 15.403], [3.774, 0.726, 23.464], [7.236, 0.549, 16.847], [7.961, 4.268, 19.404], [1.371, 2.488, 21.457], [10.185, 5.735, 17.781], [1.334, 0.735, 23.41], [6.587, 7.729, 23.415], [9.577, 9.942, 14.512], [5.212, 4.229, 21.941], [-0.036, 4.232, 21.938], [7.88, 5.978, 23.038], [8.262, 1.984, 18.097], [9.406, 3.686, 18.111], [4.012, 9.461, 15.229], [2.43, 3.77, 16.515], [5.782, 5.567, 17.703], [3.777, 4.228, 23.465], [5.212, 0.727, 21.942], [9.025, 0.731, 23.466], [3.313, 2.707, 17.985], [1.373, 9.48, 21.456], [6.117, 2.337, 16.812], [9.028, 4.23, 23.464], [1.491, 1.773, 12.325], [7.805, 7.631, 19.237], [9.344, 2.483, 21.648], [0.297, 9.545, 17.734], [7.032, 6.731, 14.939], [7.878, 9.478, 23.04], [9.348, 9.483, 21.651], [4.095, 2.478, 21.651], [6.434, 9.259, 19.32], [0.141, 7.807, 19.751], [6.622, 5.98, 21.455], [9.346, 5.98, 21.645], [9.387, 8.017, 16.179], [1.623, 9.322, 19.209], [5.292, 7.533, 19.742], [1.065, 5.952, 19.256], [7.877, 2.48, 23.041], [4.097, 9.477, 21.648], [6.623, 9.474, 21.457], [6.587, 4.232, 23.411], [1.336, 7.728, 23.408], [5.272, 5.932, 15.667], [1.373, 5.976, 21.452], [8.125, 8.433, 14.688], [1.27, 0.761, 19.658], [4.097, 5.978, 21.648], [-0.039, 0.733, 21.941], [5.659, 0.624, 19.793], [2.665, 4.64, 19.714], [2.6, 7.38, 19.292], [1.839, 2.68, 19.337], [3.963, 5.958, 18.851], [9.028, 7.728, 23.461], [8.016, 1.842, 15.314], [-0.036, 7.729, 21.936], [5.215, 7.727, 21.941], [2.628, 5.977, 23.037], [2.627, 2.479, 23.039], [3.777, 7.727, 23.465], [6.915, 5.904, 19.389], [2.628, 9.476, 23.039], [6.62, 2.478, 21.458], [6.584, 0.728, 23.411], [0.577, 9.484, 15.784], [6.904, 9.921, 15.152], [0.058, 6.353, 15.909], [5.236, 0.082, 14.211], [7.688, 5.273, 13.366], [8.337, 4.205, 16.492], [1.446, 6.99, 12.565], [6.278, 2.646, 19.148], [4.784, 3.47, 13.781], [2.958, 7.83, 13.803], [4.52, 6.444, 13.929], [1.437, 7.815, 15.371], [9.215, 1.354, 13.532], [9.308, 8.293, 18.219], [5.289, 4.519, 19.866], [9.76, 5.899, 14.099], [2.953, 9.576, 17.705], [2.419, 5.496, 17.427], [8.001, 9.882, 18.216]]}, "run_times": ["melt and quench of 2 cells with the learned potential PET-MAD, 64 runs (162 atoms): 3,751 to 5,517 s each on 4 vCPUs (AMD EPYC).", "r²SCAN relaxation, 128 runs (162 atoms): 134 to 1,151 s each on 16 vCPUs (AMD EPYC, Intel Xeon).", "HSE06 single point, 4 runs (162 atoms): 426 to 586 s each on 16 vCPUs (AMD EPYC)."]}